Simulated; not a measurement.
{"formula": "Ba2SrWO6", "space_group": "C2/m", "property": "point defect", "of": {"defect": "Ba on Sr's site"}, "method": {"name": "r²SCAN supercell at one k-point, searched from several starting structures in PBEsol, relaxed in VASP, given its energies by single points in our DFT code, corrected for its size, and set against HSE06's band edges", "program": "VASP 6.6.1 for the supercells' structures, with our DFT code for their energies, our DFT code for the band edges and the permittivity, and pydefect 0.10.1 for the correction", "known_error": "This sort of defect wasn't checked systematically, but donors' levels deeper than 0.1 eV were 0.4 eV from measured ones on average, and anion vacancies' 0.6 eV, and localised holes were up to 0.8 eV too deep; formation energies were 0.5 eV off for Schottky and Frenkel pairs, nearly all in halides, and a like calculation of neutral oxygen vacancies was 0.8 eV off. All those tests but the oxygen vacancies' had VASP's energies for the supercells, and not our DFT code's. The cells weren't relaxed again in our DFT code, which would usually change the energies only slightly. A capture's relaxation and emission peak are more sensitive to that."}, "notes": ["Charges from +4 to −2 were calculated, in a supercell of 60 atoms whose images lie 10.4 Å apart. There, at one mean-value k-point, away from Γ, VASP relaxed 22 defect structures with PBEsol, and then, with r²SCAN, the best at each charge that the defect held. A relaxation stops, often at its first step in the second functional, once it is predicted to gain under 4 meV more in the first or 8 meV in the second, and that gain is counted. One that runs out of steps may have up to 50 meV left. The size correction (after Kumagai and Oba) uses a static permittivity of 19 to 31 by axis.", "The remaining notes are on the crystal's structure and ground state.", "In a wide-gap oxide of Ti, V, Nb, Ta, Mo or W, the gap in r²SCAN is typically 0 to 15% below the measured edge of absorption, by our tests."], "caution": "Some of these results are doubtful; see the notes after them.", "structure": {"cell": {"a": 10.444, "b": 6.036, "c": 6.138, "beta": 125.03}, "sites": [["Ba", "4i", 0.2477, 0, 0.7409], ["Sr", "2a", 0, 0, 0], ["W", "2d", 0, 0.5, 0.5], ["O", "4i", 0.2815, 0, 0.2089], ["O", "8j", 0.0404, 0.2749, 0.3233]], "relaxed_in": "r²SCAN", "starting_structure": "a calculated one from the Materials Project"}, "values": {"host_band_gap_eV": 4.3, "stable_charges": [2, 1, 0], "further_charges_may_be_stable": true, "transition_levels": [{"charges": "+2/+1", "above_valence_band_eV": null, "below_conduction_band_eV": null}, {"charges": "+1/0", "above_valence_band_eV": 1.06, "below_conduction_band_eV": 3.24, "kind": "hole localised at the defect"}], "formation_energy_with_fermi_level_at_valence_band_top_eV": {"+2": null, "+1": -0.53, "0": 0.53}, "formation_energy_with_fermi_level_in_mid_gap_eV": 0.53, "growth_for_these_energies": {"favours_the_defect": "most", "chemical_potentials_from_elements_at_0_K_eV": {"Ba": -1.24, "Sr": -1.79}, "in_equilibrium_with": ["solid Ba₃WO₆ (structure by analogy)"]}, "opposite_growth": {"chemical_potentials_from_elements_at_0_K_eV": {"Ba": -1.94, "Sr": -1.93}, "in_equilibrium_with": ["solid Sr₃WO₆ from the Materials Project"], "adds_to_formation_energy_eV": 0.56}, "unpaired_electrons": {"+2": null, "+1": 1, "0": 0}, "capture_of_a_carrier": {"charge_before": 1, "captures": "electron", "zero_phonon_line_eV": 3.24, "relaxation_energy_eV": 1.47, "mean_phonon_energy_meV": 50, "huang_rhys_factor": null, "classical_barrier_to_nonradiative_capture_eV": 0.53, "emission_peak_if_radiative_eV": 1.77, "emission_width_at_300_K_eV": 0.74}}, "ground_state": {"method": "r²SCAN", "program": "our DFT code", "energy_above_hull_meV_per_atom": 0, "magnetic_order": "none"}, "notes_on_the_results": {"notes": ["Aligned by the mean electrostatic potential, HSE06's valence-band top lies 0.72 eV below r²SCAN's, and its conduction-band bottom 0.35 eV above r²SCAN's, whose gap is 3.23 eV with the supercell's settings. These values leave out spin–orbit coupling, which narrows the ground state's gap by 0.02 eV. Unless it is said below, a deep level stays put while those edges move, so its depth changes by that edge's shift.", "The formation energies and levels are from single points in our DFT code with r²SCAN, at the same k-point, on the structures that VASP relaxed: the perfect cell's and the defect's at charges of +3, +2, +1 and 0, and also as the trapped hole distorts it. The elements' energies are our DFT code's too, as the chemical potentials are. The structures, the spins, the orbitals that decide which states count and the relaxation that follows a capture are VASP's. So are r²SCAN's own gap and band edges above, and the energy by which the perfect crystal traps a carrier, which therefore compares only roughly with the energies here.", "The level (+2/+1) isn't settled, since if the localised hole comes out too deep, it comes out too near the valence band. At the level (+1/0) the hole is localised on a pair of O that were 2.69 Å apart. Its energy is taken from the orbital that it empties, in the distorted cell with that orbital filled, since r²SCAN would spread it out, and moves with the valence-band top from r²SCAN to HSE06.", "At a charge of 0, it has 6 O at 2.53 Å, where Sr had 6 O at 2.43 Å. At a charge of +2, it has 6 O at 2.51 to 2.65 Å, where Sr had 6 O at 2.43 Å, and lies 0.3 Å off the site, and one O atom has moved 1.2 Å off its site, and two O have formed a bond of 1.48 Å. At a charge of +1 the defect has the localised hole. It is shared by two O, which close from 2.69 to 2.26 Å and hold 59% and 28% of its orbital.", "At a charge of +1 the defect can capture an electron from the conduction-band bottom, which frees 3.24 eV. The atoms then move, by 12.8 amu^½ Å in mass-weighted distance, and give 1.47 eV to phonons, so the emission peaks at 1.77 eV. Of that relaxation, 0.40 eV is the correction for the cell's size, mostly for the ions' polarisation beyond it. The motion and its forces are only those within the cell. By the forces that set off that motion, the phonons' mean energy is 50 meV, and so the Huang–Rhys factor is 29. That makes the band 0.64 eV wide at half its height in the cold, and 0.74 eV at 300 K. The two states' parabolas cross 0.53 eV up, which is the classical barrier to capture without light. Any error in HSE06's gap passes into these energies. Stiff modes rule the phonons' mean energy, and far softer ones the atoms' motion, so that Huang–Rhys factor can't be trusted. The electron is taken from its band's edge, though by this method it first traps itself in this crystal, by 0.21 eV, which would lower the zero-phonon line by as much. In our tests in GaN, this method's emission peaks were 0.15 to 0.9 eV too low.", "At a charge of +3 at least one starting structure didn't settle, or rearranged the whole cell, and is left out.", "Where this defect's charge is +2, an atom has left its site, or a carrier lies some way off, so the defect has no clear centre. The size correction's point charge is then put at whichever of several places, among the defect's parts, makes the correction largest. One point charge describes so extended a defect only roughly, so that energy and its levels are less sure.", "A state at a charge of +3 isn't counted, since this method can't put a further, loosely held hole on the same footing as the trapped first one.", "By this method a hole also traps itself in the perfect crystal, by 0.81 eV, so no more than the rest of its depth binds it to the defect.", "O₂ is taken as no richer than at 1000 K and 1 bar, and all else is at 0 K. With the Fermi level near enough to the valence-band top its energy may be below zero, and if so it would form until it had pushed the Fermi level back.", "The charge +1 came out stable by no more than this method's error, so it may not be stable at all. An electron that might trap itself beside it wasn't sought. This Ba has no valence electron left to give once the defect's charge is 0, so at +2 the further holes are on the host's atoms. Only the nearest neighbours are listed, so longer bonds may be left out. In such a compound of W, HSE06's gap may be too wide as well as too narrow, and the levels' depths err with it. The edges' error also passes into the formation energies of charged states, and of those with a shallow or localised carrier.", "Any figure here that rests on the energy at a charge of +3 may be only rough. The size correction takes the defect for one point charge, which fits at least one of its states there poorly.", "At one or more charges, the potentials at the distant atoms, on which the correction for the supercell's size is aligned, disagree among themselves. So that correction is unusually uncertain there, and the values that it's likeliest to spoil aren't given.", "With two or more holes, this defect may have a lower structure than the search found, since the atoms around it can then bond or move in more ways than were tried. So the values that this is likeliest to change aren't given, and the others are for the structures that were found."]}, "run_times": {"this_property": ["Our DFT code, r²SCAN single point (10 atoms, 4×4×4 k-mesh): 9 s on 4 vCPUs (AMD EPYC).", "Our DFT code, HSE06 single point with band energies (10 atoms, 3×3×3 k-mesh, bands at 5 k-points): 32 s on 16 vCPUs (AMD EPYC).", "Our DFT code, r²SCAN single point with band energies (10 atoms, 5×5×5 k-mesh, bands at 4 k-points): 13 s on 4 vCPUs (AMD EPYC).", "Our DFT code, r²SCAN DFPT Γ-point phonons, permittivity and Born charges with their ground state (10 atoms, 4×4×4 k-mesh, further k-points of its own for the field's response): 24 s on 16 vCPUs (AMD EPYC).", "pydefect, finite-size charge corrections, 25 runs: 2 to 4 s each on 4 vCPUs, summing to 54 s.", "Our DFT code, r²SCAN single point, 6 runs (60 atoms, 1 k-point): from 30 s to 83 s (spin-polarised, charged cell) on 4 vCPUs (Intel Xeon), summing to 5.6 min.", "Our DFT code, r²SCAN single point with band energies (10 atoms, 5×5×5 k-mesh, bands at 16 k-points): 25 s on 4 vCPUs (Intel Xeon).", "Its runs, timed or not, include those on the perfect crystal, and any on an element, but not those behind its hull of competing phases."]}}